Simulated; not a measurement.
{"formula": "C8H2Cl2N2O2", "space_group": "Pnma", "property": "spin–orbit splittings at the band edges", "method": {"name": "r²SCAN with spin–orbit coupling", "program": "dft", "known_error": "In our tests on 11 semiconductors with no atom heavier than tellurium, r²SCAN's split-off energies were typically 5% under the measured ones (in Carrier and Wei, arXiv:cond-mat/0403409), while its gaps are usually too narrow, and its spin splittings have had only one test against measurement (Sakano et al., arXiv:1205.3005)."}, "notes": ["The bands, and so the gap, were made self-consistent with spin–orbit coupling, with no atom moved.", "The crystal has an inversion, which with time reversal keeps every level twofold, so no band's spins are split.", "The remaining notes are on the crystal's structure and ground state.", "In a crystal of molecules, the gap in r²SCAN+rVV10 was typically 35 to 45% narrower than by G₀W₀ in our tests."], "values": {"r²SCAN_gap_without_the_coupling_eV": 2.13, "r²SCAN_gap_with_the_coupling_eV": 2.13, "valence_top_at": "Γ", "conduction_bottom_at": "Γ", "valence_spin_splitting_meV": 0, "valence_spin_splitting_coefficient_α_eV_Å": 0, "conduction_spin_splitting_meV": 0, "conduction_spin_splitting_coefficient_α_eV_Å": 0}, "structure": {"cell": {"a": 16.314, "b": 6.235, "c": 8.446}, "sites": [["C", "4c", 0.0321, 0.25, 0.1045], ["C", "4c", 0.2778, 0.25, 0.4658], ["C", "4c", 0.3084, 0.25, 0.3093], ["C", "4c", 0.3308, 0.25, 0.5955], ["C", "4c", 0.3935, 0.25, 0.2892], ["C", "4c", 0.4166, 0.25, 0.5755], ["C", "4c", 0.4256, 0.25, 0.1343], ["C", "4c", 0.4468, 0.25, 0.4208], ["H", "4c", 0.203, 0.25, 0.195], ["H", "4c", 0.4496, 0.25, 0.801], ["O", "4c", 0.263, 0.25, 0.1792], ["O", "4c", 0.4713, 0.25, 0.6915], ["N", "4c", 0.1017, 0.25, 0.1295], ["N", "4c", 0.452, 0.25, 0.0075], ["Cl", "4c", 0.174, 0.25, 0.4932], ["Cl", "4c", 0.2932, 0.25, 0.7844]], "relaxed_in": "r²SCAN+rVV10", "starting_structure": "a measured one from the Crystallography Open Database"}, "ground_state": {"method": "r²SCAN+rVV10", "program": "dft", "energy_above_hull_meV_per_atom": 306, "magnetic_order": "none"}, "notes_on_the_results": {"notes": ["Without the coupling, neither edge is a threefold level that lies clear of the other bands, so no split-off energy is given.", "The remaining notes are on the crystal's structure and ground state.", "Its volume ends 6% smaller than in the measured structure from which it began. The calculation leaves out thermal and zero-point expansion."]}, "run_times": {"this_property": ["r²SCAN single point (64 atoms, 12 k-points): 25 s on 4 vCPUs (Intel Xeon).", "r²SCAN single point (64 atoms, 48 k-points): 27 s on 16 vCPUs (Intel Xeon).", "r²SCAN single point with band energies, 2 runs (64 atoms, 12 k-points): 5 s (bands at 4 k-points) and 41 s (bands at 39 k-points) on 16 vCPUs.", "r²SCAN+SOC single point with band energies (64 atoms, 12 k-points, with a search for the band edges over many further k-points): 17 s on 16 vCPUs (AMD EPYC).", "Together these used 26 vCPU-minutes."]}}